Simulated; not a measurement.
{"formula": "Li2Pd3B", "space_group": "P4_332", "property": "sound speeds, the Debye temperature, and rough estimates of the thermal conductivity", "method": {"name": "Christoffel's equation for sound, starting from the crystal as relaxed in rVV10", "program": "VASP 6.6.1", "run_in": "rVV10", "by_quantity": ["Debye temperature, longitudinal speed of sound, transverse speed of sound: rVV10, from the elastic constants"], "in_general": "The elastic constants, from strained cells in the ground state's own method, give the speeds and the Debye temperature. Cahill's model gives the conductivity of a glass, and Slack's formula a rough one for the crystal, with no scattering calculated and the anharmonicity guessed from Poisson's ratio. In our test on 51 measured crystals, with r²SCAN's elastic constants, Slack's was typically off by a factor of 2.6, either way. The ground state's own program gives the stresses. Our own scripts fit the elastic constants to them, and apply the published formulas."}, "caution": "Some of these results are doubtful; see the notes after them.", "structure": {"cell": {"a": 6.859}, "sites": [["Li", "8c", 0.4455, 0.4455, 0.4455], ["Pd", "12d", 0.125, 0.6944, 0.5556], ["B", "4a", 0.125, 0.125, 0.125]], "relaxed_in": "rVV10", "starting_structure": "a measured one from the Crystallography Open Database"}, "values": {"longitudinal_sound_speed_of_a_polycrystal_in_km/s": 4.66, "shear_sound_speed_of_a_polycrystal_in_km/s": 2.02, "Debye_mean_of_the_sound_speeds_in_km/s": 2.24, "highest_sound_speed_in_any_direction_in_km/s": 4.99, "lowest_sound_speed_in_any_direction_in_km/s": 1.43, "acoustic_impedance_of_a_polycrystal_in_MRayl": 33.0, "Debye_temperature_from_the_elastic_constants_in_K": 281, "least_lattice_thermal_conductivity_at_300_K_by_Cahill's_model_in_W/(m_K)": 0.78, "lattice_thermal_conductivity_at_300_K_by_Slack's_formula_in_W/(m_K)": null}, "notes_on_the_results": {"notes": ["Sound, from the elastic constants by VASP's rVV10: in a polycrystal 4.66 km/s lengthwise and 2.02 in shear, from a bulk modulus of 116 GPa, a shear modulus of 28.8 GPa and a density of 7.08 g/cm³. Its acoustic impedance is 33.0 MRayl.", "The three waves' speeds in km/s are 4.36, 2.54 and 2.54 along a. Over all directions they range from 1.43 to 4.99.", "Debye temperature: 281 K, from a mean speed of 2.24 km/s, which is over the single crystal's directions and weights the slowest waves most.", "Cahill's model gives 0.78 W/(m K) at 300 K for the conductivity that its lattice would have as a glass, which is roughly the least that it could have.", "In rVV10 it is a metal, whose electrons carry and scatter heat, so Slack's estimate is left out.", "A strain moves atoms by up to 0.11 Å, so a constant may depend on the strain's size."]}, "run_times": {"this_calculation": ["The learned potential PET-OMat, finite-difference Hessian to precondition DFT's relaxation, 3 runs (24 atoms): 8 to 10 s each on 4 vCPUs, summing to 28 s.", "VASP, rVV10 relaxation in a fixed cell for the elastic constants, 3 runs (24 atoms, 9×9×9 k-mesh): from 4.3 min (2 steps) to 1.9 h (10 steps) on 32 vCPUs, summing to 3.8 h.", "VASP, rVV10 single point for the elastic constants (24 atoms, 9×9×9 k-mesh): 1.9 min on 32 vCPUs (AMD EPYC).", "Together these used 124 vCPU-hours."]}}